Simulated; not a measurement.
{"material": "amorphous Al oxynitride with 47% N", "nominal_atomic_percent": {"Al": 45.16, "N": 25.78, "O": 29.07}, "how_its_cells_were_made": "The learned potential PET-MAD-S 1.6 cooled 6 melts of about 103 atoms (starting temperature 3400 to 4100 K) at 76 to 90 K/ps, with its pressure corrected to DFT's, to 45% of their starting temperature, and then to 300 K in a few ps. VASP, in r²SCAN+rVV10 without spin, then relaxed each glass's atoms and volume at 0 K. Springs kept the hot anions from pairing. So fast a quench leaves more disorder than a real glass has, and the composition may really crystallise or unmix.", "cell": "Number 5 of 6. One cell's values scatter about the glass's.", "atoms_in_the_cell": {"Al": 47, "N": 27, "O": 30}, "structure": {"method": "A learned potential's quench, last relaxed in r²SCAN+rVV10 by our DFT code.", "cubic_cell_side_angstrom": 10.441, "positions_angstrom": {"Al": [[6.83, 0.67, 3.68], [9.38, 7.39, 8.21], [9.1, 9.17, 0.68], [1.36, 1.94, 5.65], [1.12, 5.02, 6.65], [0.55, 9.61, 6.09], [4.53, 6.43, 3.71], [8.47, 6.17, 0.37], [6.53, 3.62, 10.44], [4.78, 9.21, 7.19], [2.52, 5.45, 9.27], [6.34, 8.78, 4.25], [8.8, 2.81, 2.15], [1.89, 7.84, 7.72], [3.05, 3.99, 4.43], [6.16, 9.65, 0.98], [9.39, 3.4, 9.84], [3.89, 8.18, 9.76], [5.82, 5.53, 1.61], [4.67, 3.04, 7.85], [5.86, 4.24, 5.82], [8.52, 4.85, 7.25], [0.49, 0.97, 0.26], [6.71, 1.08, 6.86], [7.08, 6.94, 6.44], [4.51, 1.44, 5.24], [5.88, 6.57, 9.04], [2.67, 7.09, 1.89], [10.43, 3.62, 4.38], [2.06, 1.59, 2.82], [3.49, 4.25, 1.44], [3.29, 9.32, 4.52], [2.76, 0.33, 7.51], [4.66, 1.99, 2.17], [3.18, 10.17, 1.4], [8.04, 5.85, 3.99], [1.47, 6.83, 4.82], [2.03, 2.87, 9.2], [4.12, 6.11, 6.62], [9.9, 1.89, 7.58], [10.17, 5.9, 2.51], [0.85, 7.91, 0.12], [4.9, 1.08, 9.45], [9.78, 0.62, 3.25], [7.01, 9.31, 8.98], [8.21, 9.62, 6.08], [9.22, 8.27, 3.8]], "N": [[0.26, 2.17, 9.32], [2.6, 4.08, 10.41], [4.08, 5.93, 1.89], [2.76, 8.51, 0.74], [6.65, 9.6, 2.68], [5.65, 2.48, 6.35], [4.82, 0.59, 0.8], [3.17, 9.08, 8.27], [6.72, 5.48, 0.01], [0.63, 1.81, 3.97], [5.86, 0.05, 8.18], [2.32, 6.52, 6.57], [3.18, 3.06, 2.78], [9.24, 4.31, 3.16], [3.12, 0.12, 3.18], [7.48, 5.13, 5.72], [10.21, 6.81, 4.12], [9.33, 7.63, 10.07], [5.42, 7.42, 7.11], [1.41, 4.72, 4.79], [5.78, 8.31, 10.01], [4.42, 5.1, 5.0], [3.87, 10.34, 6.0], [7.75, 7.81, 4.93], [1.02, 0.72, 6.92], [6.69, 10.34, 5.36], [3.4, 1.78, 8.5]], "O": [[8.06, 8.66, 7.61], [8.26, 1.61, 3.39], [9.62, 9.79, 4.95], [8.64, 3.4, 8.22], [5.76, 2.67, 9.24], [4.74, 8.13, 4.36], [0.99, 6.67, 1.48], [9.95, 1.53, 1.61], [0.26, 9.69, 0.06], [8.02, 2.88, 0.54], [1.73, 8.74, 5.19], [8.51, 0.85, 7.06], [10.02, 5.79, 7.3], [8.58, 6.69, 2.12], [1.95, 4.24, 7.98], [0.22, 8.44, 7.39], [7.72, 10.05, 0.03], [9.66, 4.88, 0.23], [4.02, 6.43, 9.27], [2.73, 7.11, 3.62], [7.69, 6.27, 8.09], [9.53, 9.43, 2.45], [5.47, 1.77, 3.71], [5.0, 4.75, 7.52], [10.43, 3.1, 6.23], [5.4, 3.58, 1.41], [2.05, 1.1, 1.03], [6.35, 5.96, 3.22], [3.03, 2.49, 5.45], [1.48, 6.92, 9.21]]}}, "density": {"method": "The volume that VASP's r²SCAN+rVV10 gave after the learned potential's quench.", "known_error": "It was 4% from the measured density (root mean square) in 45 oxide glasses and dense films.", "g_per_cm3": 3.1}, "thermal_conductivity": {"method": "Calculated by the harmonic theory of Allen and Feldman, in r²SCAN+rVV10 without spin, by our plane-wave PAW DFT code. That relaxed the cell's atoms again at its volume, to 0.003 eV/Å, and found its force constants by perturbation theory, at 500 eV and Γ. They were interpolated to 4×4×4 wavevectors, with the long-ranged forces of the Born charges. A mode's diffusivity sums its couplings to the others by the heat flux, and we gave that sum's delta function a Gaussian's standard deviation of 1.5 meV, which is four spacings of the lower half of the modes. The modes have Bose–Einstein statistics, and the structure is frozen at every temperature. Anharmonicity, the long free paths of sound waves, any electrons' heat and a film's interfaces are left out.", "known_error": "It usually reads low, and it failed its check on films. For about 55 bulk oxide glasses at room temperature, it gave a median 0.8 of the measured value, and 0.65 to 1.1 for eight in ten. About a quarter of those were measured as diffusivities, which we multiplied by our own heat capacities. For 19 oxide and nitride films the median was 0.8 too, but that range was 0.5 to 1.6, and it predicted the changes between one laboratory's films no better than assuming none. In–Zn and In–Ga–Zn oxides read 0.45 to 0.75, and no oxide of Hf or Zr could be checked. Other temperatures are nearly unchecked, and the cold values can be much lower still, as Si₃N₄'s was at 100 K.", "cautions": ["Some of these results are doubtful; see the notes after them."], "at_300_k_w_per_m_k": 1.53, "along_x_y_and_z_at_300_k_w_per_m_k": [1.5, 1.56, 1.52], "by_temperature_w_per_m_k": {"100 K": 0.564, "150 K": 0.91, "200 K": 1.18, "250 K": 1.38, "300 K": 1.53, "400 K": 1.72, "500 K": 1.82, "600 K": 1.89}, "notes_on_the_results": {"cautions": ["In this cell, the Bragg reflections are near or over our limit for a glass, so there may be some crystalline order.", "In this cell, halving or doubling the Gaussian changes the value at 100 K by 11%."]}}, "dielectric_response": {"method": "Perturbation theory in r²SCAN+rVV10 by our DFT code, on a shifted 2×2×2 mesh, with the ions' part from the harmonic modes at Γ. One soft mode can dominate that part in a cell.", "known_error": "These weren't themselves checked against measurements. In 356 oxide cells both constants were a median 2% above those of a method in VASP, whose static constant erred by about 25% against measured oxides. That one was 1.6 to 1.8 times too high for five of nine films with much La or Zr, and only 0.4 to 0.6 of the four highest measured constants, those of Nb₂O₅, SrTa₂O₆, LaLuO₃ and a bismuth borate.", "electronic_dielectric_constant": 3.54, "static_dielectric_constant": 10.4, "mean_born_charges_e": {"Al": 2.66, "N": -2.34, "O": -2.06}}, "run_times": ["r²SCAN+rVV10 relaxation, perturbation theory with a field and Allen–Feldman sums in our DFT code (104 atoms): 321 s on 16 vCPUs (AMD EPYC)."]}